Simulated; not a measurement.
{"film": "RuAl", "face": "RuAl(110)", "precursor": "RuF5", "co_reactants": ["Al(N(CH3)2)3", "H2"], "about": "A calculated cycle of thermal atomic layer deposition (ALD), in growth on one face of the film itself, so it says nothing of nucleation on another material. Its values are calculated, and use a measurement only where they say so. The precursor and the process may never have been tried, and volatility wasn't calculated. * marks an adsorbed species, (g) a gas and (s) a solid. Formulas show which atoms are joined, and no multiple bonds.", "caveat": "In rev-vdW-DF2's tests of this slab with Cl, CO and an adatom, a finer k-mesh than the energies' moved an energy of adsorption by up to 0.007 eV (0.4%), a wider cell (where the site was the same) by 0.01 eV (0.6%), and more held layers by 0.05 eV (2.7%), where the percentages are of those energies' mean size. The clean slab has no moment in rev-vdW-DF2, but r²SCAN+rVV10 has a magnetic state that is 1 meV an atom lower, which isn't used.", "series": ["Thermal ALD on RuAl(110) with Al(N(CH3)2)3 and then H2, in which the metal's precursor changes", "Thermal ALD on RuAl(110) from RuF5, in which the co-reactant changes", "Thermal ALD from RuF5 and Al(N(CH3)2)3 and then H2, in which the film or its face changes"], "conditions": "RuF5 at 10 Pa for 2 s, then Al(N(CH3)2)3 at 100 Pa for 10 s, then H2 at 100 Pa for 10 s, each followed by 5 s in vacuum. Single RuF5 units are in equilibrium with larger molecules, which are taken to land as such units with no barrier. Single Al(N(CH3)2)3 units are in equilibrium with larger molecules, which are taken to land as such units with no barrier.", "method": {"slab": "The slab was cut from the crystal at rev-vdW-DF2's lattice (a = 2.993 Å), and is 6.3 Å thick, with its lowest 50% of atoms held and Al and Ru outermost. In rev-vdW-DF2 its surface energy is 42% above that of the lowest face that was tried, (100), at chemical potentials midway between those of the film's equilibria with its two neighbouring solids.", "dft": "Plane-wave PAW DFT in our DFT code. Each adsorbed fragment and each step was calculated alone on a slab about 11 to 14 Å wide. Learned potentials proposed poses and paths, and rev-vdW-DF2 gave the structures and the adsorbates' harmonic vibrations. r²SCAN+rVV10, optB88-vdW and RPBE are single points on those. optB88-vdW is close kin to rev-vdW-DF2, so their agreement shows little. RPBE has no dispersion, and can leave a molecule unbound on those structures, which acts as a false barrier to its landing, so its kinetics means little for bulky precursors. r²SCAN+rVV10 would make this slab a magnet, so for states with a moment it ran without spin, and rev-vdW-DF2's change with spin was added. ", "network": "The steps were listed by rule: the loss of each ligand, the scissions of small fragments, chosen transfers of H and of ligands, and the ways to volatile products. A step outside that list may be faster. A metal complex or silane that any of our cycles doses is taken only in the pose in which it lands, even where a step makes it on the face. Some have a form that is lower by 0.2 to about 2 eV, so such a step can be far too slow. A larger ligand breaks down only by the one or two routes that a rough search with the learned potential PET-MAD found easiest, and takes H in one order. That choice matters: for one Ru precursor, adding other cycles' carbon fragments cut the growth 7 to 600 times, and the precursor's own deposition thousands of times. The co-reactant by itself runs on all this cycle's steps, which depend on the precursor's ligands, so its own deposit, and whether growth counts as self-limited, can differ greatly between cycles on one face.", "rates": "Harmonic transition-state theory, on the adsorbates' own modes less a saddle's lowest, with those under 50 cm⁻¹ raised to that, and ideal gases with their full entropy. There's no tunnelling, and equivalent paths count once. Diffusion and a molecule's landing in its adsorbed state are assumed to have no barrier. An atom joins or leaves a solid, with no barrier, as a bare adatom. On a flat face a lone one usually lies well above the solid, so the last ligand may leave more easily at a real step or island. A metal atom can also do so with one of the face's O, as at a kink, and in a further run with one halogen. Either can give etching, which may or may not be real. Where DFT's layers of a compound film's own elements, or of Al or Zn, gather into islands, atoms also pass straight between those and the solids, which can speed etching as well as growth, though a step's values are a lone adatom's. Other atoms first have to leave theirs.", "simulation": "Our own mean-field rate equations, with 15 sites a nm² and nothing fitted to measurements, ran from the clean face for up to 100 cycles. Residues can go on building up for thousands, so even a growth that isn't marked as still changing may later fall, or stop. By-products never return, one with a metal, Si or B but no C or H leaves no faster than its vapour pressure in that functional allows (where it isn't also a reactant, and the calculated solids and 100 Pa of O2 can make it up; RPBE's is often many powers of ten above the others', and can give false etching), and the face keeps its structure. In a cycle, residues stay on top and block the face, and a solid that their chemical potentials favour is only noted. The precursor was also run by itself, on the steps that all its cycles on this face share, and once more with its metal's carbides, nitrides, oxides and phosphides free to grow and one atomic layer of the film within reach. Any carbon of its own can also become graphite, with no barrier, in a third such run, and in no other. In those three its own O, and its N except on a nitride, are crowded as its other fragments are. No other solid has a surface of its own, so the model can miss the growth of an oxide that ends a real window. The cycles ended sooner only where they repeated exactly, or were very slow to integrate. Any others are marked as still changing if their deposit varied by over 5% plus 0.005 atoms a nm² in the last 30, unless they swing. A swing's mean can depend on the time steps. The metal and each calculated compound of the film's two elements can grow, with no barrier to nucleation or to mixing, though a bare metal atom reaches a compound only through its pure solid, and one atomic layer of the earlier film can react in each cycle, or in the whole of a reactant's run by itself. Many windows rest on that depth. Bare foreign adatoms that are under 1e-20 a site name no solid, unless the face also holds islands of them, or bare carbon chains. A gas whose solids weren't calculated is assumed to have another halide's vapour pressure: RuF3 takes RhF3's and RuF4 takes RhF4's. In rev-vdW-DF2 at 300 °C, 37 pairs of one metal's like chlorides, bromides and iodides, of which at least one was under 100 Pa, differed by a mean 0.8 powers of ten (6% of the free energy of vaporisation), and Mo's and Rh's fluorides by up to 4.", "crowding": "A fragment's binding weakens as in DFT's layers of it, or of one with the same two or more atoms other than H, and steeply beyond the densest, which a small cell can make too sharp for a large ligand. Any other, and NH3, is raised by the layer's spreading pressure times its van der Waals footprint, and if it's volatile by at most its binding. Any attraction in DFT's layers is left out, unless single atoms gather into islands. A gas with a calculated vapour pressure counts as volatile above 1e-4 Pa, a sharp switch that can itself start or stop the growth. Only this cycle's own layers lend their curves, so another cycle on this face may crowd the same fragment differently. A molecule that may lie on top of the layer takes almost no room, so one that evaporates slowly can pile up past a layer. A metal complex's saddle is raised as its reactants are, and any other by the mean of its two sides. There are no hydrogen bonds between unlike species, so NH3 and H2O are hindered too much. In 5678 of our rev-vdW-DF2 calculations of a fragment or a saddle in a layer of another, made after this rule was chosen, the mean rise was 0.52 eV, and 0.80 eV by this rule, whose mean error was 0.50 eV (77% of the rises' mean size). 40% of those layers were of O, CO, Cl or F, and 75% on pure metals. A full layer can jam, since a step's products need their whole size in it, which can give a false lack of growth. Growth can be very sensitive to those sizes: making one residue 7% smaller cut one cycle's a hundredfold, and giving fragments that differ only in H their own sizes, in place of one, moved some onsets by over 200 K, in several functionals alike. The model also assumes that H crowds only H, that bare metal atoms crowd only each other, that a co-reactant's own O, N, halogen, Si, B, Al or Zn species crowd only each other (but for O beside a halide or oxide precursor), and that all the rest crowd each other. In DFT's layers those groups do crowd each other. The assumption stands in for a real layer's defects and for reactions on top of it, so the groups' amounts can add up to more than a real face holds. One further run has a single group. Where a layer was calculated in two cells, and its lone fragment binds more strongly in the wider one than in the narrower, that gain is left out, as is any smaller repulsion."}, "checks_against_measurements": ["This model missed our pass mark against published processes (70% of each outcome right, and temperatures within 50 K, better than guessing their median and 75% in order). So did an earlier version, whose cases guided its changes. It ran at its own doses, on flat faces, and is fitted to no case, but wasn't built blind to any. Growth counted, self-limited or not, at any temperature that the paper tried, unless one foreign solid stayed favoured. The figures are rev-vdW-DF2's. Its new cases are too few for a pass. Of 6 processes that grew the metal, it grew it in 3, but all of those are just old cases with one more dose. In 6 that grew an oxide or a nitride, it grew no metal, but nothing else either. For 7 precursors, its temperatures of decomposition were a mean 219 K from the published ones (42% of the absolute temperature; +162 K with its sign), or 120 K (23%; +40 K) if their carbon can become graphite, against 85 K for guessing their median. Many of the published ones are only upper bounds, and one is disputed. On the old cases, which are no test of the changes, it grew the metal in 19 of the 24 that did (RPBE in 4, and rev-vdW-DF2 in 2 if every adsorbate crowds every other), and wrongly in 3 of the 11 that didn't. It was off by 78 K (16%; +58 K) in 18 lowest reported temperatures of growth, against 47 K for guessing, and by 267 K (50%; +255 K) in 8 of decomposition, or 126 K (24%; +37 K) with graphite, against 86 K. Temperatures outside 50 to 650 °C count as those ends, and without graphite 9 of the 15 precursors didn't decompose below 650 °C. Most of the processes that grew the metal burn the ligands of Ru, Rh or Ir, and none confirms the model's growth from a chloride, or of a silicide or an aluminide.", "The model also missed our pass mark on published processes for Co, Cu, Ni, Pt, W and four nitrides, with no silicide or aluminide among them. They were listed beforehand, but the model was then changed after runs on closely related cycles, and a few weren't calculated. In rev-vdW-DF2 it grew the metal in 13 of 15 that did (7 if every adsorbate crowds every other, and 4 in RPBE), though two of those were only a Cu precursor's own decomposition. The count stayed at 13 until more of nitrogen's steps were added, which made it 14, but that came after these results had been seen, so the gain is no test. It grew the metal in just 2 of 12 more that had been set aside as poorer tests. It grew a conducting nitride in 2 of 10 that did, and only from 450 °C. Of 28 that gave an oxide, another nitride or nothing, it wrongly grew the conductor in 11 (4 with that crowding), and nothing in 14. With O₂ or O₃ as the only co-reactant, all 12 processes of Co, Cu, Ni and W really gave oxides, but it gave the metal in 7. It was off by a mean 122 K (23% of the absolute temperature; +89 K with its sign) in 11 lowest reported temperatures of growth, most of all on the nitrides, against 79 K for guessing their median. In 11 temperatures of decomposition, many only bounds and none on Cu or Ni, it was off by 264 K (51%; +264 K), or 135 K (26%; +84 K) with graphite, against 66 K. Those figures count as 650 °C the 2 that didn't grow below that, and the 7 that didn't decompose (1 with graphite).", "Against the tabulated enthalpies of 26 whole reactions of 12 precursors (halides, carbonyls and RuO₄), for each molecule of precursor, the mean absolute error was 1.57 eV (47% of the mean size) in rev-vdW-DF2, 1.59 (47%) in r²SCAN+rVV10, 1.94 (57%) in optB88-vdW and 1.76 (52%) in RPBE. Every one was too far uphill in every method, so the methods' spread doesn't show this error. VASP repeated three of them in all but RPBE, and was a further 0.05 to 0.36 eV uphill (2% to 13% of the error). In rev-vdW-DF2, 93 differences between them of over 0.3 eV (5.1 on average) were 15% off, and 95% had the right sign. So rev-vdW-DF2 missed our pass mark (0.5 eV and 15%). For 3 that burn two precursors' ligands, the mean absolute error was 5.53 eV (8.9% of the mean size) in rev-vdW-DF2, 4.46 (7.1%) in r²SCAN+rVV10, 5.67 (9.1%) in optB88-vdW and 4.88 (7.8%) in RPBE. So rev-vdW-DF2 missed our pass mark (the same).", "Against 15 barriers of small molecules on Ru, Rh, Ir and NiAl, derived from measurements (three are those of functionals that match molecular beams, one of them RPBE), the mean absolute error was 0.41 eV (46% of the mean size) in rev-vdW-DF2, 0.50 (55%) in r²SCAN+rVV10, 0.35 (39%) in optB88-vdW and 0.16 (18%) in RPBE. On average rev-vdW-DF2 put the 7 from the gas 0.56 eV (77%) too low, the 5 splittings on the surface 0.29 eV (31%) too low and the 3 recombinations 0.28 eV (22%) too high. In rev-vdW-DF2, 29 differences between them of over 0.2 eV (0.87 on average) were 58% off, and 86% had the right sign. So rev-vdW-DF2 missed our pass mark (0.2 eV and 25%, with differences under 50% off and 85% right in sign). RPBE met it. Trends between faces are barely tested. No measured case had a halogen, a precursor or a large ligand, or was on Mo or a silicide.", "Against 9 binding energies of H, O and small molecules on Ru, Rh and Ir, derived from measurements, the mean absolute error was 0.33 eV (29% of the mean size) in rev-vdW-DF2, 0.49 (43%) in r²SCAN+rVV10, 0.33 (29%) in optB88-vdW and 0.29 (25%) in RPBE. In rev-vdW-DF2, all of them were too strong. RPBE's error is mostly that of NH₃ and two alkanes, which it binds too weakly or not at all. In rev-vdW-DF2, 7 differences between them of over 0.2 eV (0.61 on average) were 25% off, and 100% had the right sign. So rev-vdW-DF2 missed our pass mark (0.2 eV and 25%, with differences under 50% off and 85% right in sign). Trends between faces are barely tested. No measured case had a halogen, a precursor or a large ligand, or was on Mo or a compound."], "this_network": {"fragments": 71, "steps": {"with a saddle": 110, "with no saddle on their lowest proposed path": 1, "with an estimated top": 1, "dropped, since a fragment of theirs falls apart by itself": 2}, "layers": 16}, "how_steps_are_given": "All are for the bare face, and count from reactants that lie apart, so crowding changes them. A rate is the constant times each reactant's coverage, and a landing's is for one site at its dose's pressure. The lists of fastest steps rank only scissions, chosen transfers and desorption, and not additions or most other reverse steps, which may be faster.", "cycle": {"simulation": "rev-vdW-DF2's at 250 °C", "outcome": "self-limited growth, off the film's composition, with solid AlF3 favoured", "its last cycle's balance for each Ru atom, to two figures, without traces but with side reactions, which an endless supply of gas can make huge": "0.73 [RuF5]2(g) + 0.12 RuF5(g) + 2.8 H2(g) → Ru(s) + 0.58 RuF4(g) + 5.6 HF(g)", "doubt": "For its gases to leave at 250 °C, the model's crowding has to weaken their binding: RuF4's by at least 3.1 eV. On a real face they may stay, or react in another way.", "route": "One closed route along that cycle's net flows, for one unit of Ru. Others run beside it, so its net reaction needn't be the balance. On balance this route takes up no Al(N(CH3)2)3.", "net": {"reaction": "1/2 [RuF5]2(g) + 5/2 H2(g) → Ru(s) + 5 HF(g)", "electronic energy, and free energy at 200, 300 and 400 °C with each gas at 1 bar, in eV": {"rev-vdW-DF2": [-3.47, -4.71, -5.02, -5.33], "r²SCAN+rVV10": [-2.96, -4.19, -4.51, -4.81], "optB88-vdW": [-3.06, -4.29, -4.6, -4.91], "RPBE": [-3.54, -4.77, -5.09, -5.39]}, "by_other_methods": {"about": "Enthalpy at 298 K, partly from measurement. The gases and the solid's free atoms are in each method, in Gaussians, with rev-vdW-DF2's vibrations. It has no spin–orbit coupling, whose lowering of a heavy atom would put deposition further downhill. No rate or simulation uses it. Against the tabulated enthalpies of 12 reductions of gaseous halides and oxides by H₂, the mean absolute error was 0.46 eV (20% of the mean size) in ωB97M-V, 0.55 (23%) in ωB97M(2) and 0.35 (15%) in CCSD(T). So ωB97M-V missed our pass mark (0.5 eV and 15%). On the 26 reactions by which the slabs' methods were checked, the mean absolute error was 0.72 eV (21% of the mean size) in ωB97M-V, 0.85 (25%) in ωB97M(2) and 0.32 (9.4%) in CCSD(T). On the 3 that burn ligands, the mean absolute error was 1.68 eV (2.7% of the mean size) in ωB97M-V, 1.68 (2.7%) in ωB97M(2) and 0.32 (2.1%) in CCSD(T) (on the 1 that gave a value). No scored case had Rh or Ir.", "enthalpy_at_25_°C_eV": {"ωB97M-V": -4.84, "ωB97M(2)": -4.51}}}, "doses": [{"dose": "RuF5", "sum": "1/2 [RuF5]2(g) → Ru(s) + 5 F*", "steps": [{"step": "[RuF5]2(g) → 2 RuF5*", "times": "1/2", "rev-vdW-DF2": [-9.0, 0.0, 3.6, 3.3, 1.7], "r²SCAN+rVV10": [-8.93, 0.0, 3.6, 3.6, 3.3], "optB88-vdW": [-9.42, 0.0, 3.6, 3.4, 2.2], "RPBE": [-6.4, 0.0, 0.9, -1.3, -2.8]}, {"step": "RuF5* → RuF4* + F*, with no saddle by assumption", "note": "Many starts of RuF5* fell apart as they relaxed on the learned potential PET-MAD, so the simulation lets it split and rejoin with no saddle, beside any path that has one. DFT didn't test that.", "reaction_energy_eV": {"rev-vdW-DF2": -1.02, "r²SCAN+rVV10": -0.94, "optB88-vdW": -1.07, "RPBE": -0.89}}, {"step": "RuF4* → RuF3* + F*", "rev-vdW-DF2": [-0.66, 0.47, 7.8, 8.7, 9.3], "r²SCAN+rVV10": [-0.59, 0.41, 8.4, 9.2, 9.7], "optB88-vdW": [-0.52, 0.52, 7.2, 8.2, 8.9], "RPBE": [-0.73, 0.46, 7.8, 8.7, 9.3], "bonds_at_the_saddle": "Ru–F 2.43 Å", "log10_prefactor": 12.8}, {"step": "RuF3* → RuF2* + F*", "note": "In DFT further bonds parted beyond its top.", "rev-vdW-DF2": [-0.23, 0.59, 7.8, 8.9, 9.6], "r²SCAN+rVV10": [-0.15, 0.65, 7.2, 8.4, 9.2], "optB88-vdW": [-0.28, 0.58, 7.9, 9.0, 9.7], "RPBE": [-0.05, 0.5, 8.8, 9.7, 10.4], "bonds_at_the_saddle": "Ru–F 2.80 Å", "log10_prefactor": 14.1}, {"step": "RuF2* → RuF* + F*", "rev-vdW-DF2": [-0.14, 0.64, 7.0, 8.2, 9.0], "r²SCAN+rVV10": [-0.02, 0.67, 6.7, 7.9, 8.8], "optB88-vdW": [-0.09, 0.62, 7.1, 8.3, 9.1], "RPBE": [-0.23, 0.59, 7.5, 8.6, 9.4], "bonds_at_the_saddle": "Ru–F 2.77 Å", "log10_prefactor": 13.8}, {"step": "RuF* → Ru* + F*", "rev-vdW-DF2": [0.22, 0.42, 8.0, 8.8, 9.3], "r²SCAN+rVV10": [0.26, 0.42, 8.0, 8.8, 9.3], "optB88-vdW": [0.17, 0.34, 8.8, 9.4, 9.9], "RPBE": [0.47, 0.55, 6.6, 7.6, 8.3], "bonds_at_the_saddle": "Ru–F 2.63 Å", "log10_prefactor": 12.4}, {"step": "Ru* → Ru(s)", "reaction_energy_eV": {"rev-vdW-DF2": -1.53, "r²SCAN+rVV10": -1.58, "optB88-vdW": -1.46, "RPBE": -1.42}}]}, {"dose": "H2", "sum": "5/2 H2(g) + 5 F* → 5 HF(g)", "steps": [{"step": "H2(g) → H2*", "times": "5/2", "rev-vdW-DF2": [-0.78, 0.0, 5.8, 5.7, 5.7], "r²SCAN+rVV10": [-0.94, 0.0, 5.8, 5.7, 5.7], "optB88-vdW": [-0.69, 0.0, 5.8, 5.7, 5.7], "RPBE": [-0.56, 0.0, 5.8, 5.7, 5.7]}, {"step": "H2* + F* → HF* + H*", "times": "5/2", "note": "Its top is the highest of several saddles.", "rev-vdW-DF2": [0.74, 1.01, 1.6, 3.6, 5.0], "r²SCAN+rVV10": [0.71, 1.13, 0.4, 2.6, 4.2], "optB88-vdW": [0.8, 1.05, 1.2, 3.3, 4.7], "RPBE": [0.48, 0.77, 4.2, 5.7, 6.8], "bonds_at_the_saddle": "H–H 1.62 Å, H–F 0.97 Å", "log10_prefactor": 12.5}, {"step": "F* + H* → HF*", "times": "5/2", "rev-vdW-DF2": [1.26, 1.45, -2.1, 0.6, 2.4], "r²SCAN+rVV10": [1.37, 1.59, -3.6, -0.7, 1.4], "optB88-vdW": [1.3, 1.5, -2.7, 0.1, 2.0], "RPBE": [0.98, 1.3, -0.5, 1.9, 3.6], "bonds_at_the_saddle": "F–H 1.11 Å", "log10_prefactor": 13.3}, {"step": "HF* → HF(g)", "times": "5", "rev-vdW-DF2": [0.26, 0.26, 11.3, 11.7, 11.9], "r²SCAN+rVV10": [0.34, 0.34, 10.5, 11.0, 11.4], "optB88-vdW": [0.28, 0.28, 11.2, 11.6, 11.9], "RPBE": [0.05, 0.05, 13.0, 13.1, 13.1], "log10_prefactor": 14.0}]}]}, "competing_reactions": {"fastest_steps_of_each_reactant_and_ligand": {"RuF5*": [{"step": "RuF5* + Al* → RuF4* + AlF*", "rev-vdW-DF2": [-2.07, 0.0, 13.0, 13.1, 13.1], "r²SCAN+rVV10": [-2.1, 0.05, 12.6, 12.6, 12.7], "optB88-vdW": [-2.1, 0.0, 13.0, 13.1, 13.1], "RPBE": [-2.24, 0.0, 13.0, 13.1, 13.1], "bonds_at_the_saddle": "Ru–F 2.32 Å, F–Al 2.28 Å", "log10_prefactor": 13.1}, {"step": "RuF5* → RuF4* + F*", "note": "In DFT further bonds parted beyond its top.", "rev-vdW-DF2": [-1.02, 0.1, 12.6, 12.7, 12.9], "r²SCAN+rVV10": [-0.94, 0.13, 12.2, 12.4, 12.6], "optB88-vdW": [-1.07, 0.08, 12.7, 12.9, 13.0], "RPBE": [-0.89, 0.04, 13.0, 13.1, 13.1], "bonds_at_the_saddle": "Ru–F 2.27 Å", "log10_prefactor": 13.6}, {"step": "Al(N(CH3)2)3* + RuF5* → Al(N(CH3)2)3F* + RuF4*", "note": "Its lowest proposed path had no saddle. Any further barrier is the height of a pose on that path over the lowest one. In DFT further bonds parted beyond its top.", "rev-vdW-DF2": [-1.39, 0.36, 9.0, 9.8, 10.3], "r²SCAN+rVV10": [-1.39, 0.35, 9.1, 9.9, 10.4], "optB88-vdW": [-1.49, 0.27, 10.0, 10.6, 11.0], "RPBE": [-1.14, 0.36, 9.0, 9.8, 10.3], "log10_prefactor": 13.0}, {"step": "RuF5* → RuF5(g)", "rev-vdW-DF2": [5.42, 5.42, -39.0, -29.1, -22.2], "r²SCAN+rVV10": [5.55, 5.55, -40.4, -30.3, -23.2], "optB88-vdW": [5.67, 5.67, -41.7, -31.3, -24.0], "RPBE": [3.82, 3.82, -22.0, -15.0, -10.2], "log10_prefactor": 18.6}], "Al(N(CH3)2)3*": [{"step": "Al(N(CH3)2)3* + RuF5* → Al(N(CH3)2)3F* + RuF4*", "values": "as above"}, {"step": "Al(N(CH3)2)3* → Al(N(CH3)2)2* + N(CH3)2*", "rev-vdW-DF2": [0.28, 0.59, 7.0, 8.1, 8.9], "r²SCAN+rVV10": [0.33, 0.61, 6.7, 7.9, 8.8], "optB88-vdW": [0.34, 0.57, 7.2, 8.3, 9.1], "RPBE": [0.27, 0.41, 8.9, 9.7, 10.3], "bonds_at_the_saddle": "Al–N 2.25 Å", "log10_prefactor": 13.3}, {"step": "Al(N(CH3)2)3* → Al(N(CH3)2)3(g)", "rev-vdW-DF2": [2.96, 2.96, -11.1, -5.6, -1.8], "r²SCAN+rVV10": [3.32, 3.32, -14.9, -8.8, -4.5], "optB88-vdW": [2.93, 2.93, -10.8, -5.4, -1.6], "RPBE": [0.65, 0.65, 13.0, 13.1, 13.1], "log10_prefactor": 20.4}], "H2*": [{"step": "H2* → 2 H*", "rev-vdW-DF2": [-0.52, 0.02, 13.0, 13.1, 13.1], "r²SCAN+rVV10": [-0.66, 0.01, 13.0, 13.1, 13.1], "optB88-vdW": [-0.5, 0.03, 13.0, 13.1, 13.1], "RPBE": [-0.49, 0.02, 13.0, 13.1, 13.1], "bonds_at_the_saddle": "H–H 1.18 Å"}, {"step": "H2* → H2(g)", "rev-vdW-DF2": [0.78, 0.78, 6.4, 7.8, 8.7], "r²SCAN+rVV10": [0.94, 0.94, 4.7, 6.4, 7.5], "optB88-vdW": [0.69, 0.69, 7.4, 8.6, 9.4], "RPBE": [0.56, 0.56, 8.7, 9.7, 10.4], "log10_prefactor": 14.7}, {"step": "H2* + F* → HF* + H*", "values": "as above"}], "N(CH3)2*": [{"step": "N(CH3)2* → CH3NCH2* + H*", "rev-vdW-DF2": [-0.7, 0.27, 10.9, 11.3, 11.5], "r²SCAN+rVV10": [-0.88, 0.25, 11.2, 11.5, 11.7], "optB88-vdW": [-0.55, 0.36, 10.0, 10.5, 10.9], "RPBE": [-0.59, 0.33, 10.3, 10.7, 11.0], "bonds_at_the_saddle": "C–H 1.50 Å", "log10_prefactor": 13.7}]}, "the_precursor_alone": {"gases_given_off_less_taken_up_per_nm2": {"RuF5(g)": -8.7, "RuF4(g)": 3.7, "AlF(g)": 2.6, "AlF3(g)": 0.56, "[RuF5]2(g)": -0.072}, "left_on_each_nm2": {"F*": 12, "AlF3*": 4.3}, "doubt": "On a real face they may stay, or react in another way.", "one_of_its_routes": "RuF5(g) → RuF4(g) + F*", "steps": [{"step": "RuF5(g) → RuF5*", "rev-vdW-DF2": [-5.42, 0.0, 1.9, 3.3, 3.7], "r²SCAN+rVV10": [-5.55, 0.0, 0.1, 2.0, 3.2], "optB88-vdW": [-5.67, 0.0, 1.5, 3.7], "RPBE": [-3.82, 0.0, 3.8, 3.7, 3.7]}, {"step": "RuF5* → RuF4* + F*, with no saddle by assumption", "values": "as above"}, {"step": "RuF4* → RuF4(g)", "rev-vdW-DF2": [5.24, 5.24, -36.2, -26.7, -20.0], "r²SCAN+rVV10": [5.11, 5.11, -34.9, -25.5, -19.0], "optB88-vdW": [5.46, 5.46, -38.6, -28.6, -21.7], "RPBE": [3.62, 3.62, -19.0, -12.4, -7.9], "log10_prefactor": 19.4}]}, "by_thermodynamics": {"RuF5": {"reaction": "10/3 RuAl(s) + [RuF5]2(g) → 10/3 AlF3(s) + 16/3 Ru(s)", "electronic energy, and free energy at 200, 300 and 400 °C with each gas at 1 bar, in eV": {"rev-vdW-DF2": [-24.64, -23.06, -22.75, -22.44], "r²SCAN+rVV10": [-25.3, -23.71, -23.4, -23.09], "optB88-vdW": [-25.5, -23.91, -23.61, -23.3], "RPBE": [-20.86, -19.27, -18.97, -18.65]}}, "Al(N(CH3)2)3": {"reaction": "4 RuAl(s) + [Al(N(CH3)2)3]2(g) → 6 AlN(s) + 4 Ru(s) + 3 C(s) + 9 CH4(g)", "electronic energy, and free energy at 200, 300 and 400 °C with each gas at 1 bar, in eV": {"rev-vdW-DF2": [-13.65, -18.98, -19.92, -20.84], "r²SCAN+rVV10": [-14.42, -19.75, -20.69, -21.61], "optB88-vdW": [-14.43, -19.76, -20.7, -21.62], "RPBE": [-12.83, -18.16, -19.1, -20.02]}}, "H2": "none"}}, "simulated_growth": {"about": "Simulated every 25 °C. Growth is the metal's atoms a nm² in the last cycle, and counts from 0.15. That deposit may then still be changing, by tenfold or more. What one reactant deposits otherwise is named at about that share, and etching is a net loss of the metal. Such rates assume an endless supply of gas. Self-limited growth needn't be saturated, since the cycle may clear the residues that stop a reactant by itself. A window is where growth is self-limited, the metal's share of the deposit is within 9 at.% of the film's, the precursor doesn't go on depositing with its residues, and no foreign solid is named. One is named only if it's favoured at the end of every dose (in unlimited growth, of the precursor's), among the elements and the incomplete set of compounds, nearly all binary, that were calculated. The face also has to hold over one atom a nm² of each of its foreign elements, even if only in whole ligands, so a solid may be favoured within a window too. Of several, the one that gains most for each of its atoms is named, though another may be more stable. Where the cycles swing, and no solid passes that test in all of them, one that passes it in over half of them is named. Wherever growth passed those tests as self-limited, up to five cycles were also run with the precursor's dose 100 times as long, and likewise with that of any co-reactant with Al or Zn. The precursor's part of a deposit is its metal, and that co-reactant's is all the rest. Unless that part was then under 4.5 atoms a nm², or under 7.5 times the usual growth, whole runs followed with the dose 10 and 100 times as long, and one that swings gives its mean. A rise from one length to the next is steep if each usual dose's length adds over 0.15 atoms a nm², and over a quarter of the usual growth. Growth doesn't count as self-limited where that part passes 45 atoms a nm² (80 for the precursor on a metal, with a co-reactant of Si or B, or with one of Al or Zn where the precursor alone deposits under 0.15) with or after a steep rise, even if it then levels off. Where the hundredfold dose gave under 45, but over 13.5 and over 22.5 times the usual growth, a dose 1,000 times as long was run too, which counts only if its own rise is steep. All those runs start from the clean face, which a longer dose can poison sooner, so a rise can be missed. All four functionals put every checked deposition from a halide, a carbonyl or RuO4 too far uphill, by about half of its enthalpy's mean size, so a lack of growth, or etching, may be false even where they agree.", "doubt": "That rate is an upper bound, and the pressure can be several powers of ten off, so any etching, onset or end of growth there is unsure.", "rev-vdW-DF2": {"outcomes": {"50 °C": "no growth of RuAl", "75 to 125 °C": "self-limited growth, off the film's composition, with solid AlF3 favoured", "150 °C": "no growth of RuAl, with solid AlF3 favoured", "175 to 300 °C": "self-limited growth, off the film's composition, with solid AlF3 favoured", "325 to 475 °C": "self-limited growth, off the film's composition; a dose converts or removes nearly all of the main solid within reach, so the amounts may depend on that assumed depth", "500 °C": "growth, off the film's composition; a dose converts or removes nearly all of the main solid within reach, so the amounts may depend on that assumed depth; the deposit rises steeply with a longer dose of Al(N(CH3)2)3, to several layers", "525 to 650 °C": "the cycles deposit an excess of the co-reactant's metal, off the film's composition; a dose converts or removes nearly all of the main solid within reach, so the amounts may depend on that assumed depth; the co-reactant by itself, from the clean face, goes on depositing its own metal"}, "°C": [100, 150, 250, 350], "Ru in a cycle": [0.077, 1.2, 3.4, 4.1, 4.1, 5.2], "Al in a cycle": [0, 0, 0, 0, 0, 1.0, 11], "Ru from the precursor alone": [0, 0, 0, 0, 0, 0, 0], "where_the_layer_swings_from_cycle_to_cycle_so_that_the_last_ones'_mean_is_given": "325 to 375 °C", "at_50_°C_where_the_cycles_give_no_growth": {"left_on_each_nm2": {"H*": 7.9, "RuF3*": 4.2, "AlF3*": 3.7, "AlH2F*": 0.29}}}, "r²SCAN+rVV10": {"outcomes": {"50 °C": "no growth of RuAl", "75 to 125 °C": "no growth of RuAl, with solid AlF3 favoured", "150 to 325 °C": "self-limited growth, off the film's composition, with solid AlF3 favoured", "350 to 400 °C": "self-limited growth, off the film's composition", "425 to 525 °C": "self-limited growth, off the film's composition; a dose converts or removes nearly all of the main solid within reach, so the amounts may depend on that assumed depth", "550 °C": "growth, off the film's composition, with solid Al4C3 favoured; a dose converts or removes nearly all of the main solid within reach, so the amounts may depend on that assumed depth; the co-reactant by itself, from the clean face, goes on depositing its own metal", "575 to 600 °C": "growth, off the film's composition; a dose converts or removes nearly all of the main solid within reach, so the amounts may depend on that assumed depth; the co-reactant by itself, from the clean face, goes on depositing its own metal", "625 to 650 °C": "the cycles deposit an excess of the co-reactant's metal, off the film's composition; a dose converts or removes nearly all of the main solid within reach, so the amounts may depend on that assumed depth; the co-reactant by itself, from the clean face, goes on depositing its own metal"}, "°C": [100, 150, 250, 350], "Al in a cycle": [0, 0, 0, 0, 0, 0.0072, 0.0084], "Ru from the precursor alone": [0, 0, 0, 0, 0, 0, 0], "where_the_layer_swings_from_cycle_to_cycle_so_that_the_last_ones'_mean_is_given": "425 to 525 °C", "at_125_°C_where_the_cycles_give_no_growth": {"left_on_each_nm2": {"F*": 12, "H*": 7.9, "AlF3*": 4.8}, "most_limiting_step": "F* + H* → HF*, in the dose and purge of RuF5. Its barrier on the bare face is 1.59 eV. Made ten times faster both ways, it raises the growth a few cycles later from 0.11 to 0.38, the most of 7 tried that pile up no residue."}}, "optB88-vdW": {"outcomes": {"50 °C": "no growth of RuAl", "75 to 375 °C": "self-limited growth, off the film's composition, with solid AlF3 favoured", "400 °C": "self-limited growth, with solid AlF3 favoured; a dose converts or removes nearly all of the main solid within reach, so the amounts may depend on that assumed depth", "425 °C": "self-limited growth, off the film's composition; a dose converts or removes nearly all of the main solid within reach, so the amounts may depend on that assumed depth", "450 to 500 °C": "self-limited growth, off the film's composition, with solid C favoured; a dose converts or removes nearly all of the main solid within reach, so the amounts may depend on that assumed depth", "525 °C": "the cycles deposit an excess of the co-reactant's metal, off the film's composition, with solid C favoured; a dose converts or removes nearly all of the main solid within reach, so the amounts may depend on that assumed depth", "550 to 650 °C": "the cycles deposit an excess of the co-reactant's metal, off the film's composition, with solid C favoured; a dose converts or removes nearly all of the main solid within reach, so the amounts may depend on that assumed depth; the co-reactant by itself, from the clean face, goes on depositing its own metal"}, "°C": [100, 150, 250, 350], "Ru in a cycle": [1.7, 0.68, 0.24, 1.5, 3.3, 4.1, 4.3], "Al in a cycle": [0, 0, 0, 0, 0, 0, 5.2], "Ru from the precursor alone": [0, 0, 0, 0, 0, 0, 0], "where_the_layer_swings_from_cycle_to_cycle_so_that_the_last_ones'_mean_is_given": "400 to 425 °C", "at_50_°C_where_the_cycles_give_no_growth": {"left_on_each_nm2": {"H*": 7.9, "RuF3*": 4.2, "AlF3*": 2.3, "AlH2F*": 1.3}}}, "RPBE": {"outcomes": {"50 to 100 °C": "no growth of RuAl, with solid AlF3 favoured", "125 °C": "self-limited growth, off the film's composition, with solid AlF3 favoured", "150 to 425 °C": "self-limited growth, off the film's composition, with solid C favoured", "450 to 650 °C": "self-limited growth, off the film's composition"}, "°C": [100, 150, 250, 350], "Ru in a cycle": [0.028, 0.64, 0.76, 0.65, 0.67, 0.91, 1.1], "Al in a cycle": [0, 0, 0, 0, 0, 0, 0], "Ru from the precursor alone": [0, 0, 0, 0, 0, 0, 0], "still_changing_in_the_last_cycle": "125 °C", "where_the_layer_swings_from_cycle_to_cycle_so_that_the_last_ones'_mean_is_given": "450 to 525 °C", "at_100_°C_where_the_cycles_give_no_growth": {"left_on_each_nm2": {"F*": 7.1, "AlF3*": 4.7, "H*": 0.22}, "most_limiting_step": "H2* + F* → HF* + H*, in the dose and purge of H2. Its barrier on the bare face is 0.77 eV. Made ten times faster both ways, it raises the growth a few cycles later from 0.028 to 0.2, the most of 16 tried that pile up no residue."}}, "rev-vdW-DF2, if every adsorbate crowds every other": {"50 to 225 °C": "no growth of RuAl, with solid AlF3 favoured", "250 to 300 °C": "self-limited growth, off the film's composition, with solid AlF3 favoured", "325 to 650 °C": "self-limited growth, off the film's composition"}, "rev-vdW-DF2, if a metal atom can join or leave the film with one halogen, as at a kink": {"50 °C": "no growth of RuAl", "75 to 125 °C": "self-limited growth, off the film's composition, with solid AlF3 favoured", "150 °C": "no growth of RuAl, with solid AlF3 favoured", "175 to 300 °C": "self-limited growth, off the film's composition, with solid AlF3 favoured", "325 to 475 °C": "self-limited growth, off the film's composition; a dose converts or removes nearly all of the main solid within reach, so the amounts may depend on that assumed depth", "500 °C": "growth, off the film's composition; a dose converts or removes nearly all of the main solid within reach, so the amounts may depend on that assumed depth; the deposit rises steeply with a longer dose of Al(N(CH3)2)3, to several layers", "525 to 650 °C": "the cycles deposit an excess of the co-reactant's metal, off the film's composition; a dose converts or removes nearly all of the main solid within reach, so the amounts may depend on that assumed depth; the co-reactant by itself, from the clean face, goes on depositing its own metal"}}, "one_simulated_cycle": {"about": "Cycle 100 of rev-vdW-DF2's simulation at 250 °C, on each nm². Only the largest amounts are given.", "doses": [{"dose": "RuF5", "gases_given_off_less_taken_up": {"[RuF5]2(g)": -2.4, "RuF4(g)": 1.9, "RuF5(g)": -0.41, "HF(g)": 0.038, "[RuF5]3(g)": -0.0082}, "left_after_its_purge": {"F*": 12, "AlF3*": 4.8}, "change_in_solids": {"Ru(s)": 3.4}}, {"dose": "Al(N(CH3)2)3", "gases_given_off_less_taken_up": {}, "left_after_its_purge": {"F*": 12, "AlF3*": 4.8}, "change_in_solids": {}}, {"dose": "H2", "gases_given_off_less_taken_up": {"HF(g)": 19, "H2(g)": -9.4}, "left_after_its_purge": {"AlF*": 2.6, "AlF2*": 1.3, "AlF3*": 0.78}, "change_in_solids": {}}]}, "simulated_window_up_to_400_°C": {"rev-vdW-DF2": "none", "r²SCAN+rVV10": "none", "optB88-vdW": "none", "RPBE": "none", "agreement": "No functional has one.", "rev-vdW-DF2, if every adsorbate crowds every other": "none", "rev-vdW-DF2, if a metal atom can join or leave the film with one halogen, as at a kink": "none", "self-limited growth, without the window's other conditions": {"r²SCAN+rVV10": "150 to 400 °C", "optB88-vdW": "75 to 400 °C", "RPBE": "125 to 400 °C"}}}